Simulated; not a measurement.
{"formula": "Li3Al2", "space_group": "R-3m", "property": "relaxed structure and formation energy", "method": {"name": "r²SCAN", "program": "dft", "known_error": "On alloys and other crystals with few anions or none in our tests, it missed measured formation enthalpies by 0.05 eV per atom and volumes by 1.5% on average. Its competing phases and elements may have used one too. Put on one zero, their energies agreed within 0.13 meV per atom in nine of ten, but about one magnetic run in fifty ended in another state."}, "notes": ["A learned potential took the relaxation's first steps, and DFT finished it. No distortion of lower symmetry was looked for, except any that an order of spins or orbitals brings, so the crystal may be unstable against one.", "The hull is built from a list of measured and predicted phases of these elements, in the same method. Most of those were relaxed by a learned potential and then loosely by DFT, which in a few left the potential's cell as it was.", "The states at the Fermi level are averaged over about 0.1 eV.", "A label such as Li1 counts that element's sites, in the structure's order.", "The formation energy is relative to bcc Li and fcc Al.", "Our list of phases has no other structure of this formula, so none was compared."], "structure": {"cell": {"a": 4.45, "c": 14.153}, "sites": [["Li", "3a", 0, 0, 0], ["Li", "6c", 0, 0, 0.4032], ["Al", "6c", 0, 0, 0.1961]], "relaxed_in": "r²SCAN", "before_relaxation": {"source": "a calculated one from the Materials Project", "space_group": "R-3m", "cell": {"a": 4.434, "c": 14.119}, "sites": [["Li", "3a", 0, 0, 0], ["Li", "6c", 0, 0, 0.4022], ["Al", "6c", 0, 0, 0.1964]]}}, "values": {"formation_energy_eV_per_atom": -0.194, "energy_above_hull_meV_per_atom": 0, "cohesive_energy_eV_per_atom": 2.58, "band_gap_eV": 0.0, "states_at_fermi_level_per_eV_per_atom": 0.19, "unenhanced_sommerfeld_coefficient_mJ_per_K2_per_mol_of_atoms": 0.44, "density_g_per_cm3": 1.53, "volume_Å3_per_atom": 16.18, "magnetic_order": "none", "dimensions_of_bonding": 3, "is_polar": false, "nearest_neighbours_Å": {"Al–Al": 2.7, "Li–Al": 2.74, "Li–Li": 2.74}, "neighbours": {"Li1": "6 Li at 2.75 Å and 8 Al (2 at 2.78 and 6 at 3.22 Å)", "Li2": "7 Al (3 at 2.74, 1 at 2.93 and 3 at 3.13 Å) and 7 Li (1 at 2.74, 3 at 2.75 and 3 at 3.24 Å)", "Al": "3 Al at 2.70 Å and 11 Li at 2.74 to 3.22 Å"}, "lowest_mixture_of_other_formulas": [{"formula": "Li5Al4", "space_group": "P-3m1", "share_of_atoms": 0.6, "formation_energy_eV_per_atom": -0.198, "structure_is_by_analogy": true}, {"formula": "Li2Al", "space_group": "Cmcm", "share_of_atoms": 0.4, "formation_energy_eV_per_atom": -0.167, "structure_is_from": "the Materials Project"}], "energy_above_that_mixture_meV_per_atom": -9}, "notes_on_the_results": {"notes": ["The relaxed crystal is itself among the listed phases, one from the Materials Project, and the Materials Project or the COD lists a sample in its space group.", "No moments survive from a start with parallel spins."]}, "run_times": {"relaxation_and_ground_state": ["r²SCAN single point, 4 runs (5 atoms): from 3 s (100 k-points, spin-polarised) to 4 s (448 k-points, spin-polarised, light settings) on 4 vCPUs (AMD EPYC), summing to 14 s.", "r²SCAN relaxation (5 atoms, 675 k-points, 5 steps): 5 s on 4 vCPUs (AMD EPYC).", "r²SCAN relaxation (5 atoms, 11×11×11 k-mesh, 4 steps): 6 s on 16 vCPUs (AMD EPYC).", "r²SCAN single point with band energies (5 atoms, 675 k-points, bands at 292 k-points): 5 s on 4 vCPUs (AMD EPYC).", "Together these used 3.2 vCPU-minutes."]}}